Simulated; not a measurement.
{"series": "dissociative adsorption, as the site changes (reaction: GeCl₄(g) → GeCl₃* + Cl*; crystal: Ge; face: (001)-2×1; cover of the other sites: H; site's atoms: Ge and Sn)", "what_changes": "the site", "about": "These values are gathered from the members' own records, and the series may have further members that aren't given here. A pair of members is compared in the methods that have both. The methods disagree on it if two put it in opposite orders, each by more than any stated margin, and it's otherwise too close to tell if one is within that margin. Signs are counted likewise. A percentage is null where the mean size is within the margin. Agreement between methods doesn't show that they're right.", "quantities": [{"quantity": "the adsorption energy, in eV", "methods_and_checks": ["Plane-wave PAW DFT on slabs in the DFT code, with no zero-point terms. A learned potential proposed the structures, r²SCAN+rVV10 converged them, and any other method is a single point on those. This sort of step missed our check against measurements. Against 3 measured activation energies of hydrides' and HCl's sticking on Si(001) and Ge(001), with zero-point terms added and the lowest of our mechanisms for each, r²SCAN+rVV10 was off by 0.33 eV on average (98% of their mean size), and too low in each. On the same structures the error was 0.26 eV (77%) in HSE06-D3(BJ), 0.21 eV (62%) in rev-vdW-DF2, 0.19 eV (57%) in RPBE. An apparent activation energy of sticking is only a rough measure of the saddle's energy from the gas. RPBE has no dispersion term, so can put a state that dispersion binds, as it does a large adsorbed molecule, far too high. The methods' agreement is therefore also counted without it. A value “on a cluster” is a hybrid's on the slab, corrected to the named method on a cluster that is cut from it, and so isn't independent of that hybrid's."], "members": [{"member": "at neighbouring atoms of two dimers in one row (bare Ge and bare Sn)", "note": "Its own record lists a doubt. Its reaction energy is for the product in which GeCl₃ goes to the Ge atom and Cl to the Sn atom, and its other values are for a path on which GeCl₃ goes to the Sn atom and Cl to the Ge atom.", "r²SCAN+rVV10": -0.48, "HSE06-D3(BJ)": -0.67, "rev-vdW-DF2": -0.43, "RPBE": 0.41, "ωB97M-V on a cluster": -0.63}, {"member": "at the two atoms of one dimer (bare Ge and bare Sn)", "r²SCAN+rVV10": -0.47, "HSE06-D3(BJ)": -0.65, "rev-vdW-DF2": -0.43, "RPBE": 0.31, "ωB97M-V on a cluster": -0.62}], "agreement": {"margin": 0.03, "all methods but RPBE and ωB97M-V on a cluster": {"on_each_member's_sign": {"agree": 2, "disagree": 0}, "on_each_pair's_order": {"agree": 0, "disagree": 0, "too_close_to_tell": 1}}, "all methods": {"on_each_member's_sign": {"agree": 0, "disagree": 2}, "on_each_pair's_order": {"agree": 0, "disagree": 0, "too_close_to_tell": 1}}, "HSE06-D3(BJ) against r²SCAN+rVV10": {"on_each_member's_sign": {"agree": 2, "disagree": 0}, "on_each_pair's_order": {"agree": 0, "disagree": 0, "too_close_to_tell": 1}, "mean_difference": -0.185, "mean_absolute_difference_as_percent_of_the_mean_size": 38.9, "mean_absolute_difference_in_changes_between_members_as_percent_of_their_mean_size": null}, "rev-vdW-DF2 against r²SCAN+rVV10": {"on_each_member's_sign": {"agree": 2, "disagree": 0}, "on_each_pair's_order": {"agree": 0, "disagree": 0, "too_close_to_tell": 1}, "mean_difference": 0.045, "mean_absolute_difference_as_percent_of_the_mean_size": 9.5, "mean_absolute_difference_in_changes_between_members_as_percent_of_their_mean_size": null}, "RPBE against r²SCAN+rVV10": {"on_each_member's_sign": {"agree": 0, "disagree": 2}, "on_each_pair's_order": {"agree": 0, "disagree": 0, "too_close_to_tell": 1}, "mean_difference": 0.835, "mean_absolute_difference_as_percent_of_the_mean_size": 175.8, "mean_absolute_difference_in_changes_between_members_as_percent_of_their_mean_size": null}, "ωB97M-V on a cluster against r²SCAN+rVV10": {"on_each_member's_sign": {"agree": 2, "disagree": 0}, "on_each_pair's_order": {"agree": 0, "disagree": 0, "too_close_to_tell": 1}, "mean_difference": -0.15, "mean_absolute_difference_as_percent_of_the_mean_size": 31.6, "mean_absolute_difference_in_changes_between_members_as_percent_of_their_mean_size": null}}}, {"quantity": "the reaction energy, in eV", "methods_and_checks": ["Plane-wave PAW DFT on slabs in the DFT code, with no zero-point terms. A learned potential proposed the structures, r²SCAN+rVV10 converged them, and any other method is a single point on those. This sort of step missed our check against measurements. Against 3 measured activation energies of hydrides' and HCl's sticking on Si(001) and Ge(001), with zero-point terms added and the lowest of our mechanisms for each, r²SCAN+rVV10 was off by 0.33 eV on average (98% of their mean size), and too low in each. On the same structures the error was 0.26 eV (77%) in HSE06-D3(BJ), 0.21 eV (62%) in rev-vdW-DF2, 0.19 eV (57%) in RPBE. An apparent activation energy of sticking is only a rough measure of the saddle's energy from the gas. RPBE has no dispersion term, so can put a state that dispersion binds, as it does a large adsorbed molecule, far too high. The methods' agreement is therefore also counted without it. A value “on a cluster” is a hybrid's on the slab, corrected to the named method on a cluster that is cut from it, and so isn't independent of that hybrid's."], "members": [{"member": "at neighbouring atoms of two dimers in one row (bare Ge and bare Sn)", "note": "Its own record lists a doubt. In RPBE another of its products lies lower. Its reaction energy is for the product in which GeCl₃ goes to the Ge atom and Cl to the Sn atom, and its other values are for a path on which GeCl₃ goes to the Sn atom and Cl to the Ge atom.", "r²SCAN+rVV10": -2.51, "HSE06-D3(BJ)": -2.75, "rev-vdW-DF2": -2.14, "RPBE": -1.25}, {"member": "at the two atoms of one dimer (bare Ge and bare Sn)", "r²SCAN+rVV10": -2.39, "HSE06-D3(BJ)": -2.6, "rev-vdW-DF2": -2.04, "RPBE": -1.19}], "agreement": {"margin": 0.03, "all methods but RPBE": {"on_each_member's_sign": {"agree": 2, "disagree": 0}, "on_each_pair's_order": {"agree": 1, "disagree": 0}}, "all methods": {"on_each_member's_sign": {"agree": 2, "disagree": 0}, "on_each_pair's_order": {"agree": 1, "disagree": 0}}, "HSE06-D3(BJ) against r²SCAN+rVV10": {"on_each_member's_sign": {"agree": 2, "disagree": 0}, "on_each_pair's_order": {"agree": 1, "disagree": 0}, "mean_difference": -0.225, "mean_absolute_difference_as_percent_of_the_mean_size": 9.2, "mean_absolute_difference_in_changes_between_members_as_percent_of_their_mean_size": 25.0}, "rev-vdW-DF2 against r²SCAN+rVV10": {"on_each_member's_sign": {"agree": 2, "disagree": 0}, "on_each_pair's_order": {"agree": 1, "disagree": 0}, "mean_difference": 0.36, "mean_absolute_difference_as_percent_of_the_mean_size": 14.7, "mean_absolute_difference_in_changes_between_members_as_percent_of_their_mean_size": 16.7}, "RPBE against r²SCAN+rVV10": {"on_each_member's_sign": {"agree": 2, "disagree": 0}, "on_each_pair's_order": {"agree": 1, "disagree": 0}, "mean_difference": 1.23, "mean_absolute_difference_as_percent_of_the_mean_size": 50.2, "mean_absolute_difference_in_changes_between_members_as_percent_of_their_mean_size": 50.0}}}]}